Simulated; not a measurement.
{"formula": "Mn2O(PO4)", "space_group": "P-1", "property": "effective masses", "method": {"name": "r²SCAN+U without spin–orbit coupling or phonons, as the bare bands' conductivity masses, averaged over each edge's carriers at 300 K", "program": "The DFT code and BoltzTraP2 26.3.1"}, "notes": ["A carrier's mass is the harmonic mean over directions.", "The distance to the next band is the least at one k-point, among the states within 0.1 eV of the edge.", "The moments are held in their order, which a real crystal may have lost at 300 K. Another order, even of nearly the same energy, can halve or double a heavy mass.", "These masses can depend strongly on the U, and with the same U two codes differed by a quarter in one of our tests. Real carriers in such a crystal may hop as small polarons, which are left out.", "The remaining notes are on the crystal's structure and ground state.", "In our tests on oxides, the gap in r²SCAN with a U missed measured ones by 0.5 eV on average, and was about as often too wide as too narrow.", "r²SCAN+U can choose the wrong magnetic order, or give one to a crystal that really has none."], "caution": "Some of these results are doubtful; see the notes after them.", "values": {"electron_mass_mₑ": 4.5, "electron_masses_by_direction_mₑ": {"at 3° from [1−10]": 2.0, "at 11° from [111]": 7.3, "at 16° from [11−1]": 28}, "electron_density_of_states_mass_mₑ": 5.0, "effective_density_of_conduction_states_at_300_K_per_cm3": 2.8e+20, "distance_to_the_next_conduction_band_of_its_spin_eV": 0.33, "hole_mass_mₑ": 4.0, "hole_masses_by_direction_mₑ": {"at 12° from [1−10]": 2.1, "at 25° from [111]": 4.4, "at 15° from [10−1]": 18}, "hole_density_of_states_mass_mₑ": 5.2, "effective_density_of_valence_states_at_300_K_per_cm3": 3e+20, "distance_to_the_next_valence_band_of_its_spin_eV": 0.17}, "structure": {"cell": {"a": 5.008, "b": 6.431, "c": 6.83, "alpha": 110.97, "beta": 100.85, "gamma": 104.27}, "sites": [["Mn", "2i", 0.1342, 0.0493, 0.2469], ["Mn", "2i", 0.3383, 0.7409, 0.8775], ["P", "2i", 0.3259, 0.6134, 0.3138], ["O", "2i", 0.0819, 0.3873, 0.2804], ["O", "2i", 0.2012, 0.729, 0.1748], ["O", "2i", 0.2734, 0.0434, 0.9636], ["O", "2i", 0.4237, 0.4529, 0.7607], ["O", "2i", 0.4366, 0.7825, 0.5595]], "relaxed_in": "r²SCAN+U (U = 1.7 eV on Mn)", "starting_structure": "a calculated one from the Materials Project"}, "ground_state": {"method": "r²SCAN+U", "program": "dft", "energy_above_hull_meV_per_atom": 33, "magnetic_order": "antiferromagnetic"}, "notes_on_the_results": {"notes": ["The gap of these bands, 1.09 eV, is well under HSE06's, 2.24, but HSE06 can overstate the gaps of such compounds, so either may be the nearer.", "The magnetic cell is twice as large as the crystal's primitive cell. That folds the bands, so the next band can be the same one, brought from another wavevector.", "The remaining notes are on the crystal's structure and ground state.", "Another structure of this formula, one from the Materials Project in space group P-1 too but with its atoms arranged differently, lies 32 meV per atom below the crystal."], "on_the_method": {"known_error": "We have no test on magnets or on bands as narrow as its electrons' and holes', whose masses depend strongly on the functional and the U, and whose real carriers often hop as small polarons."}}, "run_times": {"this_property": ["r²SCAN+U single point with band energies, 5 runs (32 atoms, 120 k-points, spin-polarised): from 30 s (bands at 74 k-points) to 3.5 min (bands at 320 k-points) on 16 vCPUs, summing to 9.1 min.", "BoltzTraP2, band interpolation and Boltzmann transport (32 atoms, 8 bands, 454 irreducible k-points): 8 s on 4 vCPUs (AMD EPYC).", "Together these used 2.4 vCPU-hours."]}}